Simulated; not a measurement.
{"formula": "In2TeS5", "space_group": "P1", "property": "effective masses", "method": {"name": "r²SCAN+rVV10 without spin–orbit coupling or phonons, as the bare bands' conductivity masses, averaged over each edge's carriers at 300 K", "program": "The DFT code and BoltzTraP2 26.3.1", "known_error": "In our tests against HSE06 with spin–orbit coupling, r²SCAN's mean masses were 8% off for the electrons of 12 semiconductors and 13% off for the holes of nine, which were mostly too light."}, "notes": ["A carrier's mass is the harmonic mean over directions.", "The distance to the next band is the least at one k-point, among the states within 0.1 eV of the edge.", "Spin–orbit coupling on its heavy atoms can change the masses markedly.", "Coordinates of k are in the reciprocal axes of the conventional cell.", "The remaining notes are on the crystal's structure and ground state.", "The gap in r²SCAN+rVV10 is typically 20 to 30% too narrow, by our tests."], "structure": {"cell": {"a": 6.708, "b": 6.809, "c": 6.78, "alpha": 112.81, "beta": 98.18, "gamma": 120.93}, "sites": [["In", "1a", 0, 0, 0], ["In", "1a", 0.2799, 0.6276, 0.8817], ["Te", "1a", 0.0025, 0.5732, 0.2922], ["S", "1a", 0.2342, 0.4301, 0.4095], ["S", "1a", 0.239, 0.9212, 0.7754], ["S", "1a", 0.3258, 0.9517, 0.2963], ["S", "1a", 0.6328, 0.6148, 0.9713], ["S", "1a", 0.8805, 0.2384, 0.8499]], "relaxed_in": "r²SCAN+rVV10", "starting_structure": "a calculated one from the Alexandria database"}, "values": {"electron_mass_mₑ": 1.0, "electron_masses_by_direction_mₑ": {"at 46° from the normal to the bc plane": 0.54, "at 11° from the normal to the ab plane": 0.99, "at 29° from a": 7.2}, "electron_density_of_states_mass_mₑ": 1.6, "effective_density_of_conduction_states_at_300_K_per_cm3": 4.9e+19, "conduction_bottom_at": "zone-boundary point k = (0.5, 0, 0)", "distance_to_the_next_conduction_band_eV": 0.33, "hole_mass_mₑ": 2.9, "hole_masses_by_direction_mₑ": {"at 46° from the normal to the ab plane": 1.7, "at 45° from the normal to the ab plane": 3.4, "at 35° from the normal to the ac plane": 7.0}, "hole_density_of_states_mass_mₑ": 7.2, "effective_density_of_valence_states_at_300_K_per_cm3": 4.8e+20, "valence_top_at": "near k = (0.17, −0.21, 0.28)", "distance_to_the_next_valence_band_eV": 0.12}, "ground_state": {"method": "r²SCAN+rVV10", "program": "dft", "energy_above_hull_meV_per_atom": 114, "magnetic_order": "none"}, "run_times": {"this_property": ["r²SCAN+rVV10 single point with band energies, 5 runs (8 atoms, 48 k-points): from 10 s (bands at 128 k-points) to 17 s (bands at 298 k-points) on 16 vCPUs (AMD EPYC), summing to 68 s.", "r²SCAN+rVV10 single point with band energies (8 atoms, 48 k-points, bands at 1 k-point): 8 s on 4 vCPUs (AMD EPYC).", "BoltzTraP2, band interpolation and Boltzmann transport (8 atoms, 5 bands, 651 irreducible k-points): 10 s on 4 vCPUs (Intel Xeon).", "Together these used 19 vCPU-minutes."]}}